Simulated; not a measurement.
{"property": "formation energy and charge levels of a defect in a 2D semiconductor or insulator", "host": "monolayer ZrS₂ (1T)", "formula": "ZrS2", "defect": "an interstitial of Co inside the layer", "symbol": "Co_i", "series": ["Interstitials in monolayer ZrS₂, with what is put in changing", "Monolayers with Co as an interstitial, with the host changing"], "method": "Plane-wave PAW DFT in our DFT code, on a free-standing monolayer that repeats only in its plane, with no symmetry and no vibrations. r²SCAN+rVV10 made 76 rough relaxations in a cell of 36 sites at one k-point, from different sites, remade bonds, random moves and net spins, and from the lowest neutral shapes among 120 relaxations in a learned potential. The search had no starts from the learned potential PET-MAD. In 3,051 other cases its starts gave a neutral form over 0.1 eV (4% of a typical gap) below the other first starts' in 1.0%, and such a form of another defect in 2.4%. That test covered only neutral states. r²SCAN+rVV10 relaxed the lowest few at each charge in the main cell of 108 sites at Γ, and HSE06, which has no dispersion here, relaxed the lowest few of those, and each charge's shape at the next. r²SCAN+rVV10 also tried HSE06's lowest. rev-vdW-DF2 relaxed only r²SCAN+rVV10's lowest, or failing that HSE06's. Each of these three functionals has its own lattice, which is held. Forces were brought under 0.025 eV/Å. The charges from −2 to +2 were tried. The screened hybrid is a single point on HSE06's structure. It is r²SCAN with a share of exact exchange that follows the sheet's calculated screening, from 9% at short range to 100% at long range. Spin–orbit coupling is only in the values that name it, which are single points with any moment along the normal. Each listed charge's lowest state in the main cell was tested by our DFT code's search for lower electronic states. A charged cell is corrected to a lone defect by our own form of the dielectric-slab correction (after Komsa and others, Phys. Rev. X 4, 031044), with r²SCAN+rVV10's static polarisabilities and the far atoms' potentials.", "lab_check_and_known_error": "This kind missed its lab check for levels, sites and ionisation energies, and passed it for the type of doping. The levels were measured by tunnelling in Mo and W dichalcogenides on substrates, while these sheets are free, and are themselves uncertain by 0.1 to 0.35 eV. With spin–orbit shifts added, HSE06's one-electron levels missed 21 measured depths by 0.30 eV on average (14% of the gap, against a mark of 10%), mostly by being shallower, and ordered 87% of clearly different pairs rightly. Its charge transition levels missed 12 by 0.29 eV (15%), the screened hybrid's by 0.27 (14%), and both ordered only 55% rightly. HSE06 had the measured type of doping in 24 of 26 cases, and the site, shape or spin in 10 of 14, some of them measured on thicker crystals, and two hosts' ionisation energies missed by 3% on average. Before doubtful measurements were set aside those were 25 of 29, 10 of 15 and, for three hosts, 6%. No formation energy was checked against a measurement. In r²SCAN+rVV10, and mostly in Mo and W dichalcogenides, a cell about twice as large moved formation energies and levels by 0.02 eV on average (under 1% of the mean energy or gap), though a shallow carrier's can move by 0.2. In that functional VASP repeated 49 formation energies to 0.02 eV on average (0.7% of their mean size), and 99 levels to under 0.01 eV (0.3% of the gap). In 59 cases from across this kind, a search with three times the starts found an HSE06 state that was over 0.1 eV lower (4% of a typical gap) at 10 of 195 charges, by up to 0.85 eV, though at none in a Mo or W dichalcogenide.", "definitions": "A defect counts as named while its guests stay near their sites and no other atom leaves its own by most of a bond. Other defects of the same atoms, such as swaps, weren't searched in full. Charge transition levels are thermodynamic, between the lowest shapes and spins found at each charge, and include the weakly screened energy of charging a sheet in vacuum. Of the band gaps, only the screened hybrid's and G₀W₀'s have that energy too, so a level just beyond another method's edge (a negative depth) can be inside a free sheet's gap. The screened hybrid's depths can be a few tenths of an eV too large, as its gap is mostly wider than G₀W₀'s and lacks spin–orbit coupling. A substrate or a dielectric would narrow the gap, and make donors and acceptors shallower. A carrier spreads over the cell if its mean weight on the outer half of the atoms is over 60% of that on all. A charge that is only such a carrier isn't counted, and a method that doesn't hold a charge has no value for its levels. A defect that is positive at mid-gap acts as a donor, and one that is negative as an acceptor, while a neutral one may still be a deep trap. There two charges are given where a level lies within 0.1 eV, and a neutral defect's spread carrier counts as given up. The screening length is 2π times the in-plane polarisability. One-electron levels are Kohn–Sham eigenvalues above that method's valence band, aligned by the far atoms with no charge correction. They're among the ten bands on either side of the last filled one, less those that spread over the cell. Without spin or spin–orbit coupling each holds two electrons. HSE06's solid reservoirs have r²SCAN+rVV10's cells, which are scaled to its own minimum unless they hold layers, chains or molecules. In a limit that is rich in one of the host's elements, the monolayer sets the other's, and no further compound is considered. A method in which the monolayer is unstable against its elements has no such limits. Heights count from the bent sheet, and nearest atoms are in Å from the defect's middle, with z along the normal. Moments are Hirshfeld's. A small v is a vacancy.", "notes": ["The functionals differ over magnetic metals, and HSE06 suits them least, so formation energies from metallic Co are less sure, though the levels don't rest on that. In HSE06, r²SCAN+rVV10 and rev-vdW-DF2 that metal has 2.0, 1.7 and 1.6 μB, and a cohesion of 3.2, 4.9 and 5.2 eV an atom.", "At the charge +2 the atoms ended in HSE06 as another defect than when neutral, or didn't settle, so the levels and the stable charges leave it out.", "At the charge +1 the atoms ended in HSE06 as another defect than when neutral, or didn't settle, so the levels and the stable charges leave it out.", "At the charge -2, r²SCAN+rVV10 didn't hold a further electron at the defect."], "host_values": {"lattice_constants_Å": {"HSE06": [3.678], "r²SCAN+rVV10": [3.678], "rev-vdW-DF2": [3.664]}, "bonds_in_HSE06_Å": {"Zr–S": [2.56]}, "band_gap_eV": {"HSE06": 2.05, "screened hybrid": 2.86, "r²SCAN+rVV10": 1.54, "rev-vdW-DF2": 1.14, "r²SCAN+rVV10 with spin–orbit coupling": 1.49, "G₀W₀ from r²SCAN, on HSE06's structure": 2.77}, "valence_band_from_the_vacuum_eV": {"HSE06": -7.11, "screened hybrid": -7.51, "r²SCAN+rVV10": -6.8, "rev-vdW-DF2": -6.59, "r²SCAN+rVV10 with spin–orbit coupling": -6.76}, "static_screening_length_in_r²SCAN+rVV10_Å": 122.3, "carriers_trapped_by_the_perfect_sheet": {"about": "In the same cells and methods, the sheet with no defect was searched for a pair of holes or of electrons that traps itself, from joined atoms and broken bonds, and in HSE06 for a single carrier, from a few distortions. A positive depth means that they are lower trapped than in the band, and a negative one that the state is metastable. No barrier to trapping was calculated, and none of this was checked against a measurement.", "states": [{"carriers": "two holes", "structure_in_HSE06": "Of the host's atoms, these have drawn together: S–S from 3.68 to 2.08 Å. Of the host's atoms, these have drawn apart: S–Zr from 2.56 to 3.67 Å (×2). The sheet bends by 0.3 Å across the cell.", "transition": "(+2/0)", "above_the_valence_band_eV": {"HSE06": -0.04, "screened hybrid": 0.24, "r²SCAN+rVV10": -0.44}}]}, "formation_energy_eV_per_formula_unit": {"HSE06": -5.29, "r²SCAN+rVV10": -5.19, "rev-vdW-DF2": -4.7}}, "formation_energy_when_neutral_eV": {"from hcp Co": {"HSE06": 0.66, "r²SCAN+rVV10": 0.94, "rev-vdW-DF2": 0.87}}, "energy_released_as_the_free_neutral_atom_joins_the_sheet_eV": {"HSE06": 2.58, "r²SCAN+rVV10": 3.95, "rev-vdW-DF2": 4.3}, "charge_with_the_Fermi_level_at_mid_gap": {}, "charges_stable_within_the_gap": {"HSE06": [0], "screened hybrid": [0]}, "charge_transition_levels": [{"transition": "(0/-1)", "caution": "Some of these results are doubtful; see the notes after them.", "from_the_vacuum_eV": {"HSE06": -4.3, "screened hybrid": -4.61, "rev-vdW-DF2": -5.4}, "above_the_valence_band_eV": {"HSE06": 2.8, "screened hybrid": 2.9, "rev-vdW-DF2": 1.19}, "below_the_conduction_band_eV": {"HSE06": -0.75, "screened hybrid": -0.04, "rev-vdW-DF2": -0.06}, "notes_on_the_results": {"caution": ["At the charge -1 the same atoms were 0.7 eV lower as another defect, in HSE06, which isn't counted."]}}], "agreement_of_the_methods": "HSE06, r²SCAN+rVV10 and rev-vdW-DF2 agree on the sign of the formation energy from the elements, and span 0.28 eV, or 30% of the largest. From the vacuum, the 3 functionals' (0/-1) levels span 1.10 eV, or 54% of HSE06's gap.", "states": [{"charge": 0, "method": "HSE06", "net_spin_μB": 1, "structure": "One Co lies 1.36 Å from the sheet's middle plane, in line with a site of S on the sheet's far side along the normal, with 4 S at 2.20 (×3) and 2.58 Å and 3 Zr at 2.67 Å.", "largest_moments_μB": ["Co 1.49", "Zr -0.12", "Zr -0.12", "Zr -0.12", "S 0.06"], "Bader_charges_e": ["Co +0.35"], "one_electron_levels_in_the_gap_eV": {"HSE06": ["0.82 (×2): down, filled, 37% on Co, 35% on S, 28% on Zr"], "r²SCAN+rVV10 with spin–orbit coupling": ["0.04: filled", "0.11 (×2): filled", "0.18 (×2): filled", "0.71: filled", "0.75: filled"]}, "nearest_atoms": ["Co 0.00 0.00 -1.43", "S -1.90 -1.10 -1.51", "S 1.90 -1.10 -1.51", "S 0.00 2.20 -1.51", "S 0.00 0.00 1.15", "Zr 1.98 1.14 -0.03", "Zr 0.00 -2.28 -0.03", "Zr -1.98 1.14 -0.03"]}, {"charge": -1, "method": "HSE06", "net_spin_μB": 0, "structure": "One Co lies 0.97 Å from the sheet's middle plane, in line with a site of S on the sheet's far side along the normal, with 4 S at 2.21 (×3) and 2.25 Å and 3 Zr at 2.51 Å.", "one_electron_levels_in_the_gap_eV": {"HSE06": ["0.01 (×2): filled, 54% on Co, 39% on S, 7% on Zr", "0.38 (×2): filled, 51% on S, 31% on Co, 18% on Zr", "1.34: filled, 39% on Co, 34% on S, 27% on Zr"]}, "charge_correction_eV": 0.42, "nearest_atoms": ["Co 0.00 0.00 -0.98", "S -1.87 -1.08 -1.44", "S 1.87 -1.08 -1.44", "S 0.00 2.16 -1.44", "S 0.00 0.00 1.28", "Zr 0.00 -2.28 0.08", "Zr -1.97 1.14 0.08", "Zr 1.97 1.14 0.08"]}], "lowest_neutral_shapes_of_the_search": [{"method": "r²SCAN+rVV10, roughly, in the small cell", "above_the_lowest_eV": 0.0, "net_spin_μB": 1, "structure": "One Co lies 1.25 Å from the sheet's middle plane, in line with a site of S on the sheet's far side along the normal, with 4 S at 2.18 (×3) and 2.50 Å and 3 Zr at 2.64 Å."}, {"method": "r²SCAN+rVV10, roughly, in the small cell", "above_the_lowest_eV": 2.28, "net_spin_μB": 1, "structure": "One Zr lies 1.09 Å along the normal and 0.58 Å sideways from a site of Zr, with 1 Co at 2.38 Å, 5 S at 2.41, 2.51 (×2) and 2.64 (×2) Å and 4 Zr at 3.46 (×2) and 3.84 (×2) Å. From it, that site's other neighbours are 1 S at 4.55 Å. One Co lies 0.35 Å along the normal and 1.23 Å sideways from a site of Zr, with 3 S at 2.17 and 2.46 (×2) Å and 3 Zr at 2.38 and 2.70 (×2) Å. Around a taken site of Zr, S–S has closed from 3.68 to 3.07 Å. The sheet bends by 0.2 Å across the cell."}], "run_times": ["r²SCAN+rVV10 single point in our DFT code (36 atoms): 11 s on 4 vCPUs (AMD EPYC).", "r²SCAN+rVV10 rough relaxations of the search, up to eight in turn, in our DFT code, 20 runs (37 atoms): 56 to 1,024 s each on 4 vCPUs (AMD EPYC 9755).", "relaxations with a learned potential, and not DFT (37 atoms): 6 s on one shared H100.", "r²SCAN+rVV10 single point in our DFT code, 5 runs (108 to 109 atoms): 44 to 521 s each on 16 vCPUs (AMD EPYC, AMD EPYC 9755, Intel Xeon 6975P-C).", "r²SCAN+rVV10 relaxation in our DFT code, 9 runs (109 atoms): 167 to 911 s each on 16 vCPUs (AMD EPYC 9755, Intel Xeon 6975P-C).", "HSE06 single point in our DFT code (108 atoms): 15 s on one H200.", "HSE06 relaxation in our DFT code, 11 runs (109 atoms): 15 to 44 s each on one H100.", "HSE06 search for a lower electronic state in our DFT code, 4 runs (109 atoms): 38 to 61 s each on one H100.", "r²SCAN+rVV10 search for a lower electronic state in our DFT code, 4 runs (109 atoms): 575 to 1,377 s each on 16 vCPUs (AMD EPYC 9755).", "screened hybrid single point in our DFT code (108 atoms): 37 s on one H200.", "screened hybrid single point with a search for a lower electronic state in our DFT code, 4 runs (109 atoms): 71 to 163 s each on one H100.", "rev-vdW-DF2 single point in our DFT code (108 atoms): 21 s on 16 vCPUs (AMD EPYC).", "rev-vdW-DF2 relaxation with a search for a lower electronic state in our DFT code, 4 runs (109 atoms): 135 to 556 s each on 16 vCPUs (AMD EPYC 9755).", "r²SCAN+rVV10 spin–orbit single point in our DFT code (108 atoms): 15 s on one H200.", "r²SCAN+rVV10 spin–orbit single point with a search for a lower electronic state in our DFT code, 3 runs (109 atoms): 34 to 109 s each on one H100."]}